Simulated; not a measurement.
{"formula": "V3B4", "space_group": "Immm", "property": "electron–phonon coupling and superconductivity", "method": {"name": "Harmonic phonons and their coupling to the electrons by linear response in r²SCAN, without spin–orbit coupling, and then the isotropic Eliashberg equations, with an assumed μ* of 0.13, the conventional value (arXiv:cond-mat/9604124), which we take at the phonons' root mean square energy", "program": "dft", "known_error": "In our tests on 39 superconductors it gave 0.3 to 5.5 times the measured transition temperature, and typically 1.3 times, on 20 its λ was typically 1.5 times the value inferred from experiment, and a few metals that hardly superconduct, or don't, got transitions of up to 12 K."}, "notes": ["The mesh of phonons stands for a supercell 12 Å wide. The electrons' smearing of 0.4 eV, with which the phonons were calculated, can hide a weak charge-density wave. For the sums over the Fermi surface, the phonons and their coupling were interpolated onto a much denser mesh.", "A transition temperature of zero means that none was found down to 0.1 K.", "The remaining notes are on the crystal's structure and ground state.", "A real form can lie above another if it is made at high pressure or temperature. DFT can also misrank two forms, as r²SCAN puts rutile above anatase, and hcp Co above bcc."], "caution": "Some of these results are doubtful; see the notes after them.", "values": {"electron_phonon_coupling_lambda": 0.28, "lambda_by_the_element_that_moves": {"V": 0.2, "B": 0.08}, "three_lowest_branches_share_of_lambda_percent": 25, "most_strongly_coupled_share_of_the_zone_that_gives_half_of_lambda_percent": 40, "superconducting_temperature_K": 0.0, "superconducting_temperature_at_other_mu_star_K": {"0.10": 0, "0.16": 0}, "superconducting_temperature_anisotropic_K": 0.0, "sommerfeld_coefficient_with_phonon_enhancement_mJ_per_K2_per_mol_of_formula_units": 8.1, "states_of_both_spins_at_fermi_level_per_eV_per_atom": 0.38, "plasma_energy_eV": 5.0, "root_mean_square_fermi_speed_1e6_m_per_s": 0.46, "coupling_weighted_logarithmic_mean_phonon_energy_meV": 43, "coupling_weighted_root_mean_square_phonon_energy_meV": 51, "lambda_times_mean_square_phonon_energy_meV2": 720, "phonon_energy_below_which_half_of_lambda_lies_meV": 38, "highest_phonon_energy_meV": 110}, "structure": {"cell": {"a": 2.968, "b": 3.025, "c": 13.153}, "sites": [["V", "2a", 0, 0, 0], ["V", "4j", 0.5, 0, 0.1875], ["B", "4i", 0, 0, 0.4344], ["B", "4j", 0.5, 0, 0.3633]], "relaxed_in": "r²SCAN", "starting_structure": "a calculated one from the Materials Project"}, "ground_state": {"method": "r²SCAN", "program": "dft", "energy_above_hull_meV_per_atom": 6, "magnetic_order": "none"}, "notes_on_the_results": {"notes": ["With an eighth of the points on the mesh for the Fermi surface, λ comes out 2% higher. The full mesh's density of states is within 3% of the converged one. The phonons' own mesh wasn't refined. The phonons were calculated directly at none of the wavevectors that would double the primitive cell, so an instability there could be missed.", "The remaining notes are on the crystal's structure and ground state.", "The crystal lies 6 meV per atom above another structure of this formula, one from our own calculations in space group P-4m2."]}, "run_times": {"this_property": ["r²SCAN single point, 2 runs (7 atoms): 7 s (144 k-points) and 14 s (1,600 k-points) on 4 vCPUs (AMD EPYC).", "r²SCAN relaxation (7 atoms, 675 k-points, 4 steps): 6 s on 16 vCPUs (AMD EPYC).", "r²SCAN DFPT electron–phonon coupling with its ground state, Boltzmann resistivity and Eliashberg equations (7 atoms, 675 k-points, 25-point q-mesh, 12,800-point fine k- and q-mesh): 2.1 h on 60 vCPUs (Intel Xeon).", "Together these used 124 vCPU-hours."]}}